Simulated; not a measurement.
{"formula": "Na2Ti4O9", "space_group": "C2/m", "property": "electronic permittivity and Born charges", "method": {"name": "HSE06 perturbation theory, with the ions held, on the structure from r²SCAN", "program": "dft", "known_error": "In our tests of HSE06 on 19 crystals without moments, the electronic permittivity was typically 2% from the measured one, and at worst 35% too low."}, "notes": ["The indices and the reflectance, at normal incidence, hold well below the gap and above the vibrations, and the polarisability is by Clausius and Mossotti's relation. A single permittivity is a mean over directions, and the single index and the reflectance follow from the mean electronic permittivity. The principal indices are listed lowest first, and the birefringence is their spread.", "Tensors have x along a and y in the plane of a and b, and a Born tensor is that of the atom at its site's listed position, with a row for each direction of the field. An element's sites are numbered in the structure's order.", "The structure's stability wasn't tested in HSE06.", "The remaining notes are on the crystal's structure and ground state.", "In a wide-gap oxide of Ti, V, Nb, Ta, Mo or W, the gap in r²SCAN is typically 0 to 15% below the measured edge of absorption, by our tests."], "structure": {"cell": {"a": 17.257, "b": 3.709, "c": 12.065, "beta": 107.21}, "sites": [["Na", "4i", 0.0201, 0, 0.3551], ["Na", "4i", 0.0794, 0, 0.1096], ["Ti", "4i", 0.2546, 0, 0.8347], ["Ti", "4i", 0.3012, 0, 0.6048], ["Ti", "4i", 0.3472, 0, 0.3776], ["Ti", "4i", 0.3896, 0, 0.1371], ["O", "4i", 0.1428, 0, 0.8541], ["O", "4i", 0.186, 0, 0.6381], ["O", "4i", 0.2293, 0, 0.4221], ["O", "4i", 0.2705, 0, 0.2033], ["O", "4i", 0.3244, 0, 0.9729], ["O", "4i", 0.3427, 0, 0.7588], ["O", "4i", 0.3886, 0, 0.5429], ["O", "4i", 0.4307, 0, 0.3218], ["O", "4i", 0.4843, 0, 0.1215]], "relaxed_in": "r²SCAN", "starting_structure": "a calculated one from the Materials Cloud three-dimensional crystals database, as copied in the data set Massive Atomic Diversity"}, "values": {"electronic_permittivity": 3.87, "refractive_index": 1.97, "principal_refractive_indices": [1.82, 2.011, 2.064], "birefringence": 0.245, "reflectance_below_the_gap": 0.106, "electronic_polarisability_Å3_per_formula_unit": 21.5, "electronic_permittivity_tensor": [[3.46, 0, -0.34], [0, 4.05, 0], [-0.34, 0, 4.11]], "born_charges_e": [{"site": "Na1", "mean": 1.25, "tensor": [[1.54, 0, 0.5], [0, 1.15, 0], [0.25, 0, 1.07]]}, {"site": "Na2", "mean": 1.29, "tensor": [[1.54, 0, -0.17], [0, 1.18, 0], [0.17, 0, 1.16]]}, {"site": "Ti1", "mean": 4.8, "tensor": [[3.71, 0, -0.22], [0, 5.39, 0], [-0.8, 0, 5.31]]}, {"site": "Ti2", "mean": 4.65, "tensor": [[3.39, 0, -1.02], [0, 5.34, 0], [-1.59, 0, 5.22]]}, {"site": "Ti3", "mean": 4.55, "tensor": [[3.42, 0, -1.11], [0, 5.26, 0], [-1.19, 0, 4.98]]}, {"site": "Ti4", "mean": 4.64, "tensor": [[3.86, 0, -0.68], [0, 4.87, 0], [0.4, 0, 5.19]]}, {"site": "O1", "mean": -2.48, "tensor": [[-1.94, 0, 0.3], [0, -4.15, 0], [0.42, 0, -1.35]]}, {"site": "O2", "mean": -2.52, "tensor": [[-1.49, 0, 0.11], [0, -4.4, 0], [0.34, 0, -1.66]]}, {"site": "O3", "mean": -2.54, "tensor": [[-1.38, 0, 0.13], [0, -4.48, 0], [0.27, 0, -1.77]]}, {"site": "O4", "mean": -2.59, "tensor": [[-1.27, 0, 0.13], [0, -4.47, 0], [0.08, 0, -2.03]]}, {"site": "O5", "mean": -2.39, "tensor": [[-1.08, 0, -0.57], [0, -1.09, 0], [-1.42, 0, -4.99]]}, {"site": "O6", "mean": -2.32, "tensor": [[-1.95, 0, 0.69], [0, -1.16, 0], [1.02, 0, -3.83]]}, {"site": "O7", "mean": -2.34, "tensor": [[-2.37, 0, 0.74], [0, -1.21, 0], [1.22, 0, -3.43]]}, {"site": "O8", "mean": -2.12, "tensor": [[-2.61, 0, 0.77], [0, -1.17, 0], [1.06, 0, -2.57]]}, {"site": "O9", "mean": -1.9, "tensor": [[-3.38, 0, 0.41], [0, -1.05, 0], [-0.22, 0, -1.28]]}]}, "ground_state": {"method": "r²SCAN", "program": "dft", "energy_above_hull_meV_per_atom": 28, "magnetic_order": "none"}, "run_times": {"this_property": ["HSE06 single point (30 atoms, 10 k-points): 26 s on 16 vCPUs (Intel Xeon).", "HSE06 DFPT permittivity and Born charges with their ground state (30 atoms, 10 k-points, further k-points of its own for the field's response): 3.8 min on 16 vCPUs (Intel Xeon).", "Together these used 67 vCPU-minutes."]}}